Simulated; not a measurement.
{"formula": "TiMo3Fe8", "space_group": "P3m1", "property": "magnetic moments under pressure", "method": {"name": "r²SCAN, from cells of slightly less and more volume with the shape and atoms relaxed, at 0 K", "program": "dft", "known_error": "In our tests of r²SCAN on three strongly magnetic metals, the net moment's fall with pressure was within 12% of the measured one in two of them, but three times too small in YFe₂, and in 29 crystals whose d ln m/d ln V was 1 or more, another meta-GGA found no magnetic order in half, and typically differed by a factor of two in the rest."}, "notes": ["The remaining notes are on the crystal's structure and ground state.", "r²SCAN puts the magnetic metals Cr, Fe and Co too low in energy beside many of their compounds, so one that has been made can seem unstable, most of all where that element is among its competing phases.", "r²SCAN can give a metal moments that are too large, or that the real one lacks, and can choose the wrong order."], "values": {"log_moment_slope_with_log_volume": 1.1, "hydrostatic_bulk_modulus_GPa": 183}, "structure": {"cell": {"a": 4.811, "c": 7.844}, "sites": [["Ti", "1a", 0, 0, 0], ["Mo", "1a", 0, 0, 0.3853], ["Mo", "1b", "1/3", "2/3", 0.4996], ["Mo", "1b", "1/3", "2/3", 0.8751], ["Fe", "1c", "2/3", "1/3", 0.4385], ["Fe", "1c", "2/3", "1/3", 0.9383], ["Fe", "3d", 0.4974, 0.5026, 0.1892], ["Fe", "3d", 0.8359, 0.1641, 0.6894]], "relaxed_in": "r²SCAN", "starting_structure": "a calculated one from the Alexandria database"}, "ground_state": {"method": "r²SCAN", "program": "dft", "energy_above_hull_meV_per_atom": 130, "magnetic_order": "ferromagnetic"}, "notes_on_the_results": {"notes": ["With 2% less and more volume (steps of 0.02 in ln V), and the shape and atoms relaxed, in the same magnetic order, the pressure changes by +3.78 and −3.56 GPa, which is a bulk modulus of 183 GPa. Each 1% of volume changes a by 0.34% and c by 0.32%.", "The integral of the spin density's size, which is 2.03 μB per atom, changes by −2.32% when squeezed and by +2.09% when stretched, so d ln m/d ln V is 1.10. The net moment changes by −0.354 and +0.268 μB per formula unit."]}, "run_times": {"this_property": ["r²SCAN relaxation in a fixed cell, 5 runs (12 atoms, 700 k-points, spin-polarised): from 36 s (2 steps) to 48 s (4 steps) on 16 vCPUs (AMD EPYC), summing to 3.6 min."]}}